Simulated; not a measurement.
{"formula": "Rb2SrMnF6", "space_group": "Fm-3m", "property": "relaxed structure and formation energy", "method": {"name": "r²SCAN+U (U = 1.7 eV on Mn)", "program": "dft", "known_error": "On oxides and halides with a U in our tests, it missed measured formation enthalpies by 0.03 eV per atom and volumes by 1% on average. Its competing phases and elements may have used any of our builds. Put on one zero, their energies agreed within 0.13 meV per atom in nine of ten, but about one magnetic run in fifty ended in another state."}, "notes": ["A learned potential took the relaxation's first steps, and DFT finished it. No distortion of lower symmetry was looked for, except any that an order of spins or orbitals brings, so the crystal may be unstable against one.", "The hull is built from a list of measured and predicted phases of these elements, in the same method. Most of those were relaxed by a learned potential and then loosely by DFT, which in a few left the potential's cell as it was.", "The energies of the metals with a U, and of O₂, F₂ and Cl₂, each have a shift that is fitted to measured formation enthalpies.", "In our tests on fluorides of Cr and Co, the method favoured the metal's higher valence by about 0.2 eV per metal atom, which bears on the energy above the hull.", "The formation energy is relative to bcc Rb, fcc Sr (ferromagnetic in r²SCAN, unlike the real metal; the moments lower that metal by about 8 meV per Sr atom), Mn's fitted energy and F₂'s fitted energy.", "Our list of phases has no other structure of this formula, so none was compared.", "In our tests on five chlorides and bromides, the gap in r²SCAN with a U was up to 1.5 eV too narrow. We have tested no fluoride, whose gap may be several eV too narrow.", "r²SCAN+U can choose the wrong magnetic order, or give one to a crystal that really has none."], "caution": "Some of these results are doubtful; see the notes after them.", "values": {"formation_energy_eV_per_atom": -3.338, "energy_above_hull_meV_per_atom": 43, "band_gap_eV": 3.63, "gap_is_direct": false, "least_direct_gap_eV": 3.85, "density_g_per_cm3": 3.97, "volume_Å3_per_atom": 17.88, "magnetic_order": "ferromagnetic", "kind_of_order_is_decided_in_this_method": false, "net_moment_μB_per_formula_unit": 5.0, "dimensions_of_bonding": 3, "is_polar": false, "nearest_neighbours_Å": {"Mn–F": 2.11, "Sr–F": 2.36, "Rb–F": 3.16}, "neighbours": {"Rb": "12 F at 3.16 Å [RbF₁₂ cuboctahedron]", "Sr": "6 F at 2.36 Å [SrF₆ octahedron]", "Mn": "6 F at 2.11 Å [MnF₆ octahedron]", "F": "1 Mn at 2.11 Å, 1 Sr at 2.36 Å and 4 Rb at 3.16 Å"}, "shortest_distances_of_other_pairs_Å": {"Rb–Sr": 3.87, "Rb–Mn": 3.87}, "lowest_mixture_of_other_formulas": [{"formula": "Rb2MnF4", "space_group": "I4/mmm", "share_of_atoms": 0.7, "formation_energy_eV_per_atom": -3.006, "structure_is_from": "the Materials Project"}, {"formula": "SrF2", "space_group": "Fm-3m", "share_of_atoms": 0.3, "formation_energy_eV_per_atom": -4.254, "structure_is_from": "the Materials Project"}], "energy_above_that_mixture_meV_per_atom": 43}, "structure": {"cell": {"a": 8.943}, "sites": [["Rb", "8c", 0.25, 0.25, 0.25], ["Sr", "4a", 0, 0, 0], ["Mn", "4b", 0.5, 0.5, 0.5], ["F", "24e", 0.2639, 0, 0]], "relaxed_in": "r²SCAN+U (U = 1.7 eV on Mn)", "before_relaxation": {"source": "a calculated one from the Alexandria database", "space_group": "Fm-3m", "cell": {"a": 9.069}, "sites": [["Rb", "8c", 0.25, 0.25, 0.25], ["Sr", "4a", 0, 0, 0], ["Mn", "4b", 0.5, 0.5, 0.5], ["F", "24e", 0.2635, 0, 0]]}}, "notes_on_the_results": {"notes": ["Another state ties with parallel spins, which are shown by convention.", "The lowest orders that were compared lie within 1 meV per magnetic atom of each other, so in this method the crystal would order only below about 10 K, if at all, unless other pairs of spins couple more strongly.", "Through its 6 F, Sr shares corners with 6 Mn. Through its 6 F, Mn shares corners with 6 Sr. That count leaves out Rb.", "The magnetic order is undecided, since the lowest states are too close to rank with confidence.", "The gap depends on the order: in r²SCAN+U and on the same k-points, another state, with opposed spins and no net moment, has a gap that is 0.21 eV wider.", "Occupations of the d shells' natural orbitals, out of 1 for each spin, with U = 1.7 eV on Mn: Mn, majority 1.00 × 5 and minority 0.07 × 2, 0.02 × 3.", "The band gap is indirect, from L to Γ. Both edges of the gap belong to the majority spin. The least direct gap within one spin lies at Γ."]}, "run_times": {"relaxation_and_ground_state": ["The learned potential PET-OMat, first guess at the structure, which DFT may not use (10 atoms): 9 s on 4 vCPUs (AMD EPYC).", "r²SCAN+U single point, 5 runs (spin-polarised): from 9 s (10 atoms, 4×4×4 k-mesh) to 19 s (20 atoms, 32 k-points, light settings) on 4 vCPUs (Intel Xeon), summing to 73 s.", "r²SCAN+U single point (20 atoms, 108 k-points, spin-polarised): 11 s on 16 vCPUs (Intel Xeon).", "r²SCAN+U relaxation (10 atoms, 4×4×4 k-mesh, spin-polarised, 4 steps): 14 s on 4 vCPUs (Intel Xeon).", "r²SCAN+U single point with band energies, 3 runs (10 atoms, 6×6×6 k-mesh, spin-polarised): from 13 s (bands at 11 k-points) to 20 s (bands at 32 k-points) on 4 vCPUs (Intel Xeon), summing to 47 s.", "Together these used 12 vCPU-minutes."]}}